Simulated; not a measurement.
{"formula": "LiU3O8", "space_group": "Amm2", "property": "orbital make-up of the electronic states", "method": {"name": "r²SCAN+U (U = 1 eV on uranium), with Löwdin's projections of the states", "program": "dft", "known_error": "We haven't tested it with a U on an f shell, and without a U another choice of orbitals often changes a share by 10 to 60% of itself, and typically moves a centre by 0.1 eV, or by 0.3 for an early metal's d and 0.7 for a metal's p."}, "notes": ["The DFT code projects the states on free atoms' orbitals, made orthogonal by Löwdin's method, and our own script averages over energy, so counts and shares are approximate.", "A shell's centre is the mean energy of the middle 80% of its filled states, over all its element's atoms, and its marks are the means around their 10% and 90% points. Its count includes its share of the bonds, so a formally empty shell has one too.", "What a shell has below the lowest energy that is counted, as in the 2s bands of N, O and F, is left out, so its count can be short.", "Energies are from the valence-band top, and states are counted down to −12 eV. A shell may have gaps between its marks, so its centre is a mean and needn't be a level. Weight in a distant band can pull a mark far out, and the centre too.", "The U lowers the filled states of the shell that it acts on and raises the empty ones, so these figures depend on its size.", "In reality the 5f states of U are much changed by spin–orbit coupling and by correlation, which are left out, so their figures are only a rough guide.", "The shares of the highest filled and the lowest empty state are means over any states that are degenerate with them. Those within 0.3 eV can differ, since a flatter band nearby can outweigh that state.", "The rest of the states lies in shells that aren't named, such as most elements' outer s, or in no orbital, as between the atoms. Most metals' empty p shells aren't projected on, so their neighbours' counts and shares take in part of that weight.", "The d shell of U is wide enough to take in part of the neighbours' states, so its weight in the filled states can be too high.", "The remaining notes are on the crystal's structure and ground state.", "The ground state's moments on uranium are the spins alone, without the orbital moments that spin–orbit coupling brings. The real moments on uranium, and their order, may be quite different, or they may vanish.", "In our tests on UO₂, CeO₂ and CeF₃, the gap in r²SCAN+U was about 1 to 3 eV too narrow (against the measured gaps in Chen and Kaltsoyannis, J. Phys. Chem. C 126, 11426, 2022; Lukens et al., Chemical Science, 2023; and Itoh et al., Journal of Luminescence, 2009).", "With spin–orbit coupling a gap in r²SCAN+U is usually too narrow, so it needn't be nearer the real one than the gap without.", "r²SCAN+U can choose the wrong magnetic order, or give one to a crystal that really has none."], "caution": "The crystal's structure or ground state is in some doubt; see the notes after the results.", "values": {"filled_shells": {"U 6d": {"electrons_per_atom": 1.5, "centre_eV": -4.06, "lower_mark_eV": -5.1, "upper_mark_eV": -2.6}, "U 5f": {"electrons_per_atom": 2.5, "centre_eV": -1.68, "lower_mark_eV": -3.7, "upper_mark_eV": -0.1}, "O 2p": {"electrons_per_atom": 4.6, "centre_eV": -3.0, "lower_mark_eV": -4.7, "upper_mark_eV": -1.6}}, "shares_within_0.3_eV_of_the_valence_band_top_percent": {"U 5f": 94, "O 2p": 5, "U 6d": 1, "the rest": 1}, "shares_within_0.3_eV_of_the_conduction_band_bottom_percent": {"U 5f": 92, "O 2p": 4, "U 6d": 2, "the rest": 2}, "shares_of_the_highest_filled_state_percent": {"U 5f": 91, "O 2p": 7, "U 6d": 1, "the rest": 1}, "shares_of_the_lowest_empty_state_percent": {"U 5f": 93, "O 2p": 4, "U 6d": 1, "the rest": 2}}, "structure": {"cell": {"a": 4.208, "b": 11.951, "c": 6.843}, "sites": [["Li", "2a", 0, 0, 0], ["U", "2b", 0.5, 0, 0.3531], ["U", "4e", 0.5, 0.1786, 0.8751], ["O", "2a", 0, 0, 0.3031], ["O", "2b", 0.5, 0, 0.961], ["O", "4d", 0, 0.1587, 0.888], ["O", "4e", 0.5, 0.1261, 0.5761], ["O", "4e", 0.5, 0.1673, 0.2026]], "relaxed_in": "r²SCAN+U (U = 1 eV on uranium)", "starting_structure": "a calculated one from the Materials Project"}, "ground_state": {"method": "r²SCAN+U", "program": "dft", "energy_above_hull_meV_per_atom": 2, "magnetic_order": "antiferromagnetic"}, "notes_on_the_results": {"notes": ["The remaining notes are on the crystal's structure and ground state.", "The electrons with a U may settle in several states, and this is the lowest that a search found in this cell."]}, "run_times": {"this_property": ["r²SCAN+U single point with density of states (24 atoms, 75 k-points, 700-point k-mesh for the density of states, spin-polarised): 3.1 min on 16 vCPUs (Intel Xeon)."]}}